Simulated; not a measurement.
{"formula": "VFeB3", "space_group": "Cmcm", "property": "plasma frequency and Fermi velocity", "method": {"name": "r²SCAN", "program": "The DFT code and BoltzTraP2 26.3.1", "known_error": "In our tests on 28 metals, its plasma frequencies missed the measured ones by 13% in the median and were mostly too high, most of all in the magnets Fe and FeSn, at 1.7 and 2.6 times the measured."}, "notes": ["BoltzTraP2 interpolated the bands from 2968 irreducible k-points. The sums over the Fermi surface are at 300 K, without spin–orbit coupling. The plasma frequency is Drude's, unscreened. All electrons are taken to have one mean free path λ, which isn't calculated. Correlations that make electrons heavier are left out.", "These are the figures of the magnetic order that is given, and can change much with that order.", "The remaining notes are on the crystal's structure and ground state.", "r²SCAN can give a metal moments that are too large, or that the real one lacks, and can choose the wrong order."], "values": {"plasma_frequency_eV": 3.26, "rms_fermi_velocity_1e5_m_per_s": 2.99, "resistivity_times_mean_free_path_1e-16_ohm_m2": 15.0, "lowest_plasma_frequency_eV": 2.18, "highest_plasma_frequency_eV": 3.7, "resistivity_times_mean_free_path_along_best_axis_1e-16_ohm_m2": 11.4, "resistivity_times_mean_free_path_along_worst_axis_1e-16_ohm_m2": 32.6}, "structure": {"cell": {"a": 2.992, "b": 17.698, "c": 2.959}, "sites": [["V", "4c", 0, 0.0726, 0.25], ["Fe", "4c", 0, 0.7963, 0.25], ["B", "4c", 0, 0.3774, 0.25], ["B", "4c", 0, 0.4752, 0.25], ["B", "4c", 0, 0.6776, 0.25]], "relaxed_in": "r²SCAN", "starting_structure": "a calculated one from the Alexandria database"}, "ground_state": {"method": "r²SCAN", "program": "dft", "energy_above_hull_meV_per_atom": 0, "magnetic_order": "antiferromagnetic"}, "notes_on_the_results": {"notes": ["The plasma frequency is 3.70 eV along c, 3.66 along a and 2.18 along b, with a root mean square of 3.26. On their own k-mesh, these sums have 0.36 states per eV and atom at the Fermi level.", "The resistivity times λ is 11.4 × 10⁻¹⁶ Ω m² along a, 12.1 along c and 32.6 along b, with a harmonic mean of 15.0."]}, "run_times": {"this_property": ["r²SCAN single point with band energies, 10 runs (10 atoms, 1,056 k-points, spin-polarised): from 15 s (bands at 320 k-points) to 48 s (bands at 989 k-points) on 16 vCPUs (AMD EPYC), summing to 5.0 min.", "BoltzTraP2, band interpolation and Boltzmann transport, 4 runs (10 atoms, 10 bands): from 4 s (179 irreducible k-points) to 50 s (2,968 irreducible k-points) on 4 vCPUs (Intel Xeon), summing to 67 s.", "Together these used 85 vCPU-minutes."]}}